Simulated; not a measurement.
{"formula": "Sc2PtSe", "space_group": "Cmcm", "property": "plasma frequency and Fermi velocity", "method": {"name": "r²SCAN", "program": "The DFT code and BoltzTraP2 26.3.1", "known_error": "In our tests on 28 metals, its plasma frequencies missed the measured ones by 13% in the median and were mostly too high, most of all in the magnets Fe and FeSn, at 1.7 and 2.6 times the measured."}, "notes": ["BoltzTraP2 interpolated the bands from 585 irreducible k-points. The sums over the Fermi surface are at 300 K, without spin–orbit coupling. The plasma frequency is Drude's, unscreened. All electrons are taken to have one mean free path λ, which isn't calculated. Correlations that make electrons heavier are left out."], "caution": "The crystal's structure or ground state is in some doubt; see the notes after the results.", "structure": {"cell": {"a": 3.693, "b": 21.634, "c": 3.957}, "sites": [["Sc", "4c", 0, 0.0641, 0.25], ["Sc", "4c", 0, 0.327, 0.25], ["Pt", "4c", 0, 0.4513, 0.25], ["Se", "4c", 0, 0.1935, 0.25]], "relaxed_in": "r²SCAN", "starting_structure": "a calculated one from the Alexandria database"}, "values": {"plasma_frequency_eV": 3.49, "rms_fermi_velocity_1e5_m_per_s": 3.7, "resistivity_times_mean_free_path_1e-16_ohm_m2": 17.2, "lowest_plasma_frequency_eV": 1.51, "highest_plasma_frequency_eV": 4.28, "resistivity_times_mean_free_path_along_best_axis_1e-16_ohm_m2": 12.3, "resistivity_times_mean_free_path_along_worst_axis_1e-16_ohm_m2": 58.8}, "ground_state": {"method": "r²SCAN", "program": "dft", "energy_above_hull_meV_per_atom": 16, "magnetic_order": "none"}, "notes_on_the_results": {"notes": ["The plasma frequency is 4.28 eV along a, 3.98 along c and 1.51 along b, with a root mean square of 3.49. On their own k-mesh, these sums have 0.67 states per eV and atom at the Fermi level.", "The resistivity times λ is 12.3 × 10⁻¹⁶ Ω m² along a, 13.1 along c and 58.8 along b, with a harmonic mean of 17.2.", "The remaining notes are on the crystal's structure and ground state.", "Spin–orbit coupling takes the ground state's density of states at the Fermi level from 0.70 to 0.54 per eV per atom. So large a change may come from a sharp peak, and is then unreliable."]}, "run_times": {"this_property": ["r²SCAN single point with band energies (8 atoms, 384 k-points, bands at 108 k-points): 18 s on 4 vCPUs (AMD EPYC).", "r²SCAN single point with band energies, 4 runs (8 atoms, 384 k-points): from 11 s (bands at 258 k-points) to 14 s (bands at 585 k-points) on 16 vCPUs (AMD EPYC), summing to 48 s.", "BoltzTraP2, band interpolation and Boltzmann transport, 3 runs (8 atoms, 4 bands): from 4 s (585 irreducible k-points) to 6 s (258 irreducible k-points) on 4 vCPUs (AMD EPYC), summing to 15 s.", "Together these used 15 vCPU-minutes."]}}